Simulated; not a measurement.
{"molecule": "ZrCl3(OPh)", "what": "The cross section and rate for the ionisation of trichloro(phenoxo)zirconium by electrons, with its polarisability, in the gas", "formula": "C6H5Cl3OZr", "ligands": {"OPh": "phenoxo"}, "about": "Each species is calculated as one molecule in vacuum, in its lowest form found. Molecules are chosen to fill series, and some have never been made.", "series": ["The ions of MCl3(OPh), in the gas", "The ions of ZrCl3X, in the gas"], "method": {"structure": "The lowest form found of the neutral, a singlet, from starts that the learned potential OrbMol-v2 proposed. It was relaxed in ωB97X-D3(BJ), in PySCF.", "cross_section": "The binary-encounter-Bethe (BEB) model of Kim and Rudd (Phys. Rev. A 50, 3954), a formula with no fitted constant, on the binding and kinetic energies of Hartree–Fock orbitals from PySCF 2.15.1. Those are in def2-TZVP. The level with the largest share (98%) of the orbital that ωB97X-D3(BJ)'s ion lacks is moved to ωB97M-V's vertical ionisation energy, as is any that lies above that, and the others keep Hartree–Fock's energies, which are often too deep. The rates depend strongly on those levels, so they're rougher than the peak. It's the total over all the ions that a collision gives, but leaves out excitation followed by autoionisation. Orbitals of like energies are listed together. Atoms beyond Ne have that basis uncontracted, and SBKJC core potentials, after Huo and Kim (Chem. Phys. Lett. 319, 576). Ionisation from those cores is left out.", "on_G₀W₀'s_levels": "The same sum, on ωB97X-D3(BJ)'s orbitals in that basis, with their binding energies from PySCF's G₀W₀ (density-fitted, by analytic continuation), and with no level moved. Each estimates a band of the photoelectron spectrum, without spin–orbit coupling, though beyond about 20 eV a real band often breaks up into satellites. Levels that DFT puts deeper than 40 eV only keep DFT's energies, and are marked so. A level's make-up is Löwdin's, in the free atoms' orbitals.", "dipole_and_polarisability": "ωB97M-V without its VV10 term, in PySCF, with all electrons in x2c-TZVPPall and diffuse functions. The polarisability is the electronic part alone, from the dipole in small static fields."}, "checks_against_measurements": ["On 1 measured peak cross section of a transition metal's compound, BEB on Hartree–Fock's levels is off by 0.30 Å² (2.0%), but that is too few to judge. BEB on G₀W₀'s levels is off by 9.7%.", "The rates, and the cross sections away from the peak, aren't checked.", "On 23 measured first photoelectron bands of transition metals' compounds (mostly closed shells), G₀W₀ is off by a mean of 0.25 eV (2.6%) and at most 0.7 eV, which passes the limit of 5% that was set beforehand. Their deeper levels aren't checked.", "On 16 measured polarisabilities (of hydrides, halides, three metallocenes and OsO4), ωB97M-V is off by a mean of 0.31 Å³ (3.6%), which passes the limit of 6% that was set beforehand, as do its trends. It had no case like this one, so this counts as unchecked."], "vertical_ionisation_energy_eV": {"ωB97M-V": 8.93, "PBE0-D3(BJ)": 8.85, "r²SCAN-D4": 8.76, "B2GP-PLYP-D3(BJ)": 9.01}, "Hartree–Fock_orbitals_[binding_eV,kinetic_eV,electrons]": [[9.1, 33.0, 2, "moved to the ionisation energy"], [9.7, 28.0, 2], [12.7, 24.0, 4], [12.8, 28.0, 2], [13.3, 22.3, 2], [13.4, 26.0, 2], [13.4, 30.4, 2], [13.8, 25.4, 2], [13.8, 32.2, 2], [14.2, 26.8, 4], [14.5, 24.3, 2], [14.5, 38.4, 2], [15.2, 48.2, 2], [16.4, 32.2, 2], [16.9, 36.1, 2], [16.9, 46.5, 2], [18.2, 41.9, 2], [18.6, 38.4, 2], [20.0, 39.8, 2], [22.7, 46.0, 2], [23.1, 39.1, 2], [27.6, 47.2, 2], [28.1, 42.3, 2], [29.3, 16.1, 6], [31.5, 41.5, 2], [37.2, 69.9, 2], [44.1, 41.0, 6], [71.3, 27.8, 2], [306.5, 435.9, 12], [560.7, 794.3, 2]], "BEB_cross_section_Å²": {"10 eV": 0.234, "12 eV": 0.9, "15 eV": 3.0, "20 eV": 8.56, "30 eV": 16.6, "50 eV": 23.5, "70 eV": 25.1, "100 eV": 24.6, "200 eV": 19.7, "500 eV": 11.6, "1000 eV": 7.04}, "its_peak": {"eV": 76, "Å²": 25.2}, "BEB_rate_coefficient_for_Maxwellian_electrons_m³_per_s": {"kT = 2 eV": {"value": 5.6e-16, "with_the_methods'_highest_and_lowest_ionisation_energies": [5.4e-16, 5.8e-16]}, "kT = 3 eV": {"value": 4.5e-15, "with_the_methods'_highest_and_lowest_ionisation_energies": [4.5e-15, 4.7e-15]}, "kT = 5 eV": {"value": 3.1e-14, "with_the_methods'_highest_and_lowest_ionisation_energies": [3e-14, 3.1e-14]}, "kT = 10 eV": {"value": 1.7e-13, "with_the_methods'_highest_and_lowest_ionisation_energies": [1.7e-13, 1.7e-13]}}, "on_G₀W₀'s_levels": {"G₀W₀_levels_[binding_eV,kinetic_eV,electrons,make-up]": [[9.1, 36.9, 2, "82% C 2p"], [9.7, 30.1, 2, "98% C 2p"], [11.7, 36.3, 2, "63% Cl 3p, 21% O 2p"], [11.8, 24.3, 4, "96% Cl 3p"], [12.2, 31.8, 2, "63% Cl 3p"], [12.4, 22.7, 2, "93% Cl 3p"], [12.4, 26.1, 2, "76% Cl 3p"], [12.7, 28.4, 4, "48% Cl 3p, 29% C 2p"], [13.0, 29.2, 4, "53% Cl 3p, 24% C 2p"], [13.2, 37.5, 2, "57% C 2p, 21% H 1s"], [13.3, 24.3, 2, "86% Cl 3p"], [13.4, 44.6, 2, "35% O 2p, 25% C 2p"], [14.7, 42.8, 2, "51% O 2p, 38% C 2p"], [15.0, 33.1, 2, "71% C 2p, 25% H 1s"], [15.4, 36.7, 2, "59% C 2p, 26% H 1s"], [16.1, 41.6, 2, "77% C 2p"], [16.7, 41.6, 2, "37% C 2p, 26% H 1s"], [17.9, 38.8, 2, "46% C 2p, 23% O 2p"], [19.9, 47.3, 2, "41% C 2p, 25% C 2s"], [20.3, 39.7, 2, "52% C 2p, 29% C 2s"], [23.5, 48.6, 2, "52% C 2s, 28% C 2p"], [24.0, 43.1, 2, "59% C 2s, 28% C 2p"], [24.5, 16.1, 6, "90% Cl 3s"], [26.6, 42.3, 2, "65% C 2s, 22% C 2p"], [31.5, 70.9, 2, "58% O 2s"], [38.8, 40.6, 6, "95% Zr 4p"], [62.7, 27.8, 2, "97% Zr 4s", "DFT's"], [280.4, 435.4, 12, "99% C 1s", "DFT's"], [524.4, 793.8, 2, "100% O 1s", "DFT's"]], "BEB_cross_section_Å²": {"10 eV": 0.187, "12 eV": 0.864, "15 eV": 4.27, "20 eV": 10.9, "30 eV": 20.1, "50 eV": 27.6, "70 eV": 29.1, "100 eV": 28.2, "200 eV": 22.3, "500 eV": 13.0, "1000 eV": 7.87}, "its_peak": {"eV": 73, "Å²": 29.1}, "BEB_rate_coefficient_for_Maxwellian_electrons_m³_per_s": {"kT = 2 eV": 6.8e-16, "kT = 3 eV": 5.7e-15, "kT = 5 eV": 3.9e-14, "kT = 10 eV": 2e-13}, "agreement": "Its first level, at 9.07 eV, is 2% above ωB97M-V's vertical ionisation energy. Its peak is 15% above that on Hartree–Fock's levels, and its rate at kT = 3 eV is 27% above theirs."}, "in_ωB97M-V": {"dipole_moment_D": 2.81, "mean_polarisability_Å³": 24.0}, "atoms_in_ωB97X-D3(BJ)_Å": "Zr 0.000 0.000 0.000; Cl 1.273 0.695 1.827; Cl -1.661 -1.487 0.690; Cl -0.951 1.839 -1.078; C 2.774 -2.536 -1.735; C 3.595 -3.151 -2.680; C 3.583 -2.727 -4.011; C 2.743 -1.679 -4.397; C 1.917 -1.055 -3.462; C 1.940 -1.491 -2.137; O 1.133 -0.884 -1.217; H 2.771 -2.855 -0.690; H 4.251 -3.970 -2.372; H 4.228 -3.212 -4.748; H 2.729 -1.342 -5.437; H 1.254 -0.234 -3.746", "run_times": ["ωB97X-D3(BJ) relaxations of a neutral species, with its vibrations, and its single points in four functionals and with spin–orbit coupling, and its ions at that structure, its Hartree–Fock orbitals and its dipole in small fields, in PySCF (16 atoms): 819 s on 16 vCPUs (AMD EPYC).", "ωB97X-D3(BJ) single points of a neutral and its cation, with the neutral's Hartree–Fock orbitals and G0W0 levels, in PySCF (16 atoms): 375 s on 16 vCPUs (AMD EPYC)."]}